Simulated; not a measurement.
{"formula": "RuAl2", "space_group": "Fddd", "property": "core-level shift in X-ray photoemission", "of": {"line": "Al 2p", "reference": "aluminium, in space group 225"}, "method": {"name": "r²SCAN without spin–orbit coupling, with a core electron taken out of one atom in a supercell of 48 atoms, and the valence electrons relaxed (ΔSCF). Our own script subtracts the reference crystal's result", "program": "VASP 6.6.1, with our DFT code and pydefect 0.10.1 for a charged supercell's images", "known_error": "In our tests on 31 lines of mostly covalent crystals with a gap and no oxygen or halogen, it missed the measured shifts by 0.3 eV on average, usually too high, and by about 0.9 in diamond, AlN and ZnS, while in ionic oxides most shifts were about 1 eV too high."}, "notes": ["The hole leaves the supercell charged. The screening part includes a correction of +0.12 eV for its periodic images, with the electrons' permittivity of 17.7 to 21.4 that our DFT code gives in r²SCAN.", "Counted from the valence band's top, as the known error's measurements of such crystals are too, a shift tells as much of that top as of the atom's charge. Counted from the Fermi level, as most spectra are, the line would lie higher by up to that top's real distance from the conduction band. The top is r²SCAN's, whose error differs between kinds of state, so a small shift between two crystals with unlike tops may be the functional's.", "A positive shift is a higher binding energy than the reference's. The initial-state part is from the level's depth in the ground state, and the screening part is positive where the hole is screened less well than in the reference. Satellites, vibrations and surfaces are left out.", "The level's depth is from the crystal's own cell, and the screening part from two runs of the supercell with the same settings, with the hole and without. There the hole's atom is a species of its own, and the others may have softer PAW files.", "The reference was calculated at its measured structure.", "The remaining notes are on the crystal's structure and ground state.", "In an intermetallic compound, boride, carbide or silicide of a transition metal, the gap in r²SCAN can be too wide as well as too narrow."], "values": {"binding_energy_from_the_valence_band_top_eV": 72.56, "binding_energy_shift_eV": -0.14, "initial_state_part_eV": -0.63, "screening_part_eV": 0.49, "counted_from": "the valence band's top", "reference_counted_from": "the Fermi level"}, "structure": {"origin_choice": 2, "cell": {"a": 4.707, "b": 7.979, "c": 8.783}, "sites": [["Ru", "8a", 0.125, 0.125, 0.125], ["Al", "16f", 0.125, 0.454, 0.125]], "relaxed_in": "r²SCAN", "starting_structure": "a calculated one from the Materials Project"}, "ground_state": {"method": "r²SCAN", "program": "our DFT code", "energy_above_hull_meV_per_atom": 0, "magnetic_order": "none"}, "run_times": {"this_property": ["Our DFT code, r²SCAN DFPT permittivity and Born charges with their ground state (6 atoms, 384 k-points, further k-points of its own for the field's response): 11 s on 16 vCPUs (AMD EPYC).", "pydefect, image-charge correction: 1 s on 4 vCPUs (AMD EPYC).", "Its runs, timed or not, include those on its reference."]}}